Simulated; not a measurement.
{"series": "Ions by the loss of NH2 from the anilines 4-XC6H4NH2, in the gas", "what_changes": "the group X", "about": "These values are gathered from the members' own records, and the series may have further members that aren't given here. A pair of members is compared in the methods that have both. The methods disagree on it if two put it in opposite orders, each by more than any stated margin, and it's otherwise too close to tell if one is within that margin. Signs are counted likewise. A percentage is null where the mean size is within the margin. Agreement between methods doesn't show that they're right.", "quantities": [{"quantity": "the threshold at 0 K of dissociative attachment, with the electron on what is lost, in eV", "methods_and_checks": ["A threshold is the least energy that an electron has to bring for the parts at rest, with no barrier or resonance calculated, and a negative one means that the step gives out energy. Single points in PySCF, in a triple-zeta basis with diffuse functions (quadruple zeta for CCSD(T)), on ωB97X-D3(BJ) structures, with a shared spin–orbit shift and, unless the value is vertical, zero-point energy. A member may never have been made. Each ion has the lowest form that any start reached. Other isomers weren't searched for, and may lie lower. Thresholds of attachment aren't checked against measurements."], "members": [{"member": "e⁻ + aniline → Ph + NH2⁻", "ωB97M-V": 3.81, "PBE0-D3(BJ)": 3.86, "r²SCAN-D4": 3.64, "B2GP-PLYP-D3(BJ)": 3.76, "CCSD(T)": 3.68}, {"member": "e⁻ + 4-MeC6H4NH2 → C7H7 (SMILES Cc1cc[c]cc1) + NH2⁻", "ωB97M-V": 3.83, "PBE0-D3(BJ)": 3.88, "r²SCAN-D4": 3.64, "B2GP-PLYP-D3(BJ)": 3.79, "CCSD(T)": 3.68}, {"member": "e⁻ + 4-CF3C6H4NH2 → C7H4F3 (SMILES FC(F)(F)c1cc[c]cc1) + NH2⁻", "ωB97M-V": 3.92, "PBE0-D3(BJ)": 3.98, "r²SCAN-D4": 3.75, "B2GP-PLYP-D3(BJ)": 3.89}, {"member": "e⁻ + 4-NCC6H4NH2 → C7H4N (SMILES N#Cc1cc[c]cc1) + NH2⁻", "ωB97M-V": 3.92, "PBE0-D3(BJ)": 3.99, "r²SCAN-D4": 3.77, "B2GP-PLYP-D3(BJ)": 3.89, "CCSD(T)": 3.78}, {"member": "e⁻ + 1,4-C6H4(NH2)2 → C6H6N (SMILES Nc1cc[c]cc1) + NH2⁻", "ωB97M-V": 3.79, "PBE0-D3(BJ)": 3.82, "r²SCAN-D4": 3.59, "B2GP-PLYP-D3(BJ)": 3.75, "CCSD(T)": 3.64}, {"member": "e⁻ + 4-MeOC6H4NH2 → C7H7O (SMILES COc1cc[c]cc1) + NH2⁻", "ωB97M-V": 3.81, "PBE0-D3(BJ)": 3.85, "r²SCAN-D4": 3.61, "B2GP-PLYP-D3(BJ)": 3.77, "CCSD(T)": 3.66}, {"member": "e⁻ + 4-FC6H4NH2 → C6H4F (SMILES Fc1cc[c]cc1) + NH2⁻", "ωB97M-V": 3.8, "PBE0-D3(BJ)": 3.85, "r²SCAN-D4": 3.62, "B2GP-PLYP-D3(BJ)": 3.76, "CCSD(T)": 3.67}, {"member": "e⁻ + 4-ClC6H4NH2 → C6H4Cl (SMILES Clc1cc[c]cc1) + NH2⁻", "ωB97M-V": 3.84, "PBE0-D3(BJ)": 3.89, "r²SCAN-D4": 3.67, "B2GP-PLYP-D3(BJ)": 3.8, "CCSD(T)": 3.7}], "agreement": {"margin": 0.05, "all methods": {"on_each_member's_sign": {"agree": 8, "disagree": 0}, "on_each_pair's_order": {"agree": 12, "disagree": 0, "too_close_to_tell": 16}}, "PBE0-D3(BJ) against ωB97M-V": {"on_each_member's_sign": {"agree": 8, "disagree": 0}, "on_each_pair's_order": {"agree": 12, "disagree": 0, "too_close_to_tell": 16}, "mean_difference": 0.05, "mean_absolute_difference_as_percent_of_the_mean_size": 1.3, "mean_absolute_difference_in_changes_between_members_as_percent_of_their_mean_size": 23.5}, "r²SCAN-D4 against ωB97M-V": {"on_each_member's_sign": {"agree": 8, "disagree": 0}, "on_each_pair's_order": {"agree": 12, "disagree": 0, "too_close_to_tell": 16}, "mean_difference": -0.179, "mean_absolute_difference_as_percent_of_the_mean_size": 4.7, "mean_absolute_difference_in_changes_between_members_as_percent_of_their_mean_size": 35.2}, "B2GP-PLYP-D3(BJ) against ωB97M-V": {"on_each_member's_sign": {"agree": 8, "disagree": 0}, "on_each_pair's_order": {"agree": 12, "disagree": 0, "too_close_to_tell": 16}, "mean_difference": -0.0388, "mean_absolute_difference_as_percent_of_the_mean_size": 1.0, "mean_absolute_difference_in_changes_between_members_as_percent_of_their_mean_size": 11.7}, "CCSD(T) against ωB97M-V": {"on_each_member's_sign": {"agree": 7, "disagree": 0}, "on_each_pair's_order": {"agree": 6, "disagree": 0, "too_close_to_tell": 15}, "mean_difference": -0.141, "mean_absolute_difference_as_percent_of_the_mean_size": 3.7, "mean_absolute_difference_in_changes_between_members_as_percent_of_their_mean_size": null}}}, {"quantity": "the threshold at 0 K of dissociative ionisation, in eV", "methods_and_checks": ["A threshold is the least energy that an electron has to bring for the parts at rest, with no barrier or resonance calculated, and a negative one means that the step gives out energy. Single points in PySCF, in a triple-zeta basis with diffuse functions (quadruple zeta for CCSD(T)), on ωB97X-D3(BJ) structures, with a shared spin–orbit shift and, unless the value is vertical, zero-point energy. A member may never have been made. Each ion has the lowest form that any start reached. Other isomers weren't searched for, and may lie lower. The check that follows covers only the members that are marked as within it. On 16 measured thresholds of dissociative ionisation (of halomethanes, three hydrides and three carbonyls), ωB97M-V is off by a mean of 0.25 eV (2.1%), which passes the limit of 3% that was set beforehand, as do its trends."], "members": [{"member": "e⁻ + aniline → Ph⁺ + NH2 + 2 e⁻", "note": "It's within the check.", "ωB97M-V": 12.56, "PBE0-D3(BJ)": 12.65, "r²SCAN-D4": 12.41, "B2GP-PLYP-D3(BJ)": 12.57, "CCSD(T)": 12.63}, {"member": "e⁻ + 4-MeC6H4NH2 → C7H7⁺ (from the SMILES Cc1cc[c]cc1) + NH2 + 2 e⁻", "note": "It's within the check.", "ωB97M-V": 12.44, "PBE0-D3(BJ)": 12.52, "r²SCAN-D4": 12.27, "B2GP-PLYP-D3(BJ)": 12.46, "CCSD(T)": 12.5}, {"member": "e⁻ + 4-CF3C6H4NH2 → C7H4F3⁺ (from the SMILES FC(F)(F)c1cc[c]cc1) + NH2 + 2 e⁻", "note": "It's within the check.", "ωB97M-V": 13.12, "PBE0-D3(BJ)": 13.21, "r²SCAN-D4": 12.98, "B2GP-PLYP-D3(BJ)": 13.15}, {"member": "e⁻ + 4-NCC6H4NH2 → C7H4N⁺ (from the SMILES N#Cc1cc[c]cc1) + NH2 + 2 e⁻", "note": "It's within the check.", "ωB97M-V": 13.31, "PBE0-D3(BJ)": 13.43, "r²SCAN-D4": 13.21, "B2GP-PLYP-D3(BJ)": 13.34, "CCSD(T)": 13.37}, {"member": "e⁻ + 1,4-C6H4(NH2)2 → C6H6N⁺ (from the SMILES Nc1cc[c]cc1) + NH2 + 2 e⁻", "note": "It's within the check.", "ωB97M-V": 12.0, "PBE0-D3(BJ)": 11.87, "r²SCAN-D4": 11.59, "B2GP-PLYP-D3(BJ)": 12.04, "CCSD(T)": 12.07}, {"member": "e⁻ + 4-MeOC6H4NH2 → C7H7O⁺ (from the SMILES COc1cc[c]cc1) + NH2 + 2 e⁻", "note": "It's within the check. The singlet of C7H7O⁺ (from the SMILES COc1cc[c]cc1) lies too close to its triplet to be sure of its spin.", "ωB97M-V": 12.51, "PBE0-D3(BJ)": 12.4, "r²SCAN-D4": 12.12, "B2GP-PLYP-D3(BJ)": 12.53, "CCSD(T)": 12.58}, {"member": "e⁻ + 4-FC6H4NH2 → C6H4F⁺ (from the SMILES Fc1cc[c]cc1) + NH2 + 2 e⁻", "note": "It's within the check.", "ωB97M-V": 12.9, "PBE0-D3(BJ)": 12.98, "r²SCAN-D4": 12.75, "B2GP-PLYP-D3(BJ)": 12.93, "CCSD(T)": 12.99}, {"member": "e⁻ + 4-ClC6H4NH2 → C6H4Cl⁺ (from the SMILES Clc1cc[c]cc1) + NH2 + 2 e⁻", "note": "It's within the check.", "ωB97M-V": 12.87, "PBE0-D3(BJ)": 12.96, "r²SCAN-D4": 12.73, "B2GP-PLYP-D3(BJ)": 12.9, "CCSD(T)": 12.95}], "agreement": {"margin": 0.05, "all methods": {"on_each_member's_sign": {"agree": 8, "disagree": 0}, "on_each_pair's_order": {"agree": 25, "disagree": 1, "too_close_to_tell": 2}}, "PBE0-D3(BJ) against ωB97M-V": {"on_each_member's_sign": {"agree": 8, "disagree": 0}, "on_each_pair's_order": {"agree": 25, "disagree": 1, "too_close_to_tell": 2}, "mean_difference": 0.0388, "mean_absolute_difference_as_percent_of_the_mean_size": 0.8, "mean_absolute_difference_in_changes_between_members_as_percent_of_their_mean_size": 19.9}, "r²SCAN-D4 against ωB97M-V": {"on_each_member's_sign": {"agree": 8, "disagree": 0}, "on_each_pair's_order": {"agree": 25, "disagree": 1, "too_close_to_tell": 2}, "mean_difference": -0.206, "mean_absolute_difference_as_percent_of_the_mean_size": 1.6, "mean_absolute_difference_in_changes_between_members_as_percent_of_their_mean_size": 25.0}, "B2GP-PLYP-D3(BJ) against ωB97M-V": {"on_each_member's_sign": {"agree": 8, "disagree": 0}, "on_each_pair's_order": {"agree": 26, "disagree": 0, "too_close_to_tell": 2}, "mean_difference": 0.0263, "mean_absolute_difference_as_percent_of_the_mean_size": 0.2, "mean_absolute_difference_in_changes_between_members_as_percent_of_their_mean_size": 2.1}, "CCSD(T) against ωB97M-V": {"on_each_member's_sign": {"agree": 7, "disagree": 0}, "on_each_pair's_order": {"agree": 19, "disagree": 0, "too_close_to_tell": 2}, "mean_difference": 0.0714, "mean_absolute_difference_as_percent_of_the_mean_size": 0.6, "mean_absolute_difference_in_changes_between_members_as_percent_of_their_mean_size": 2.5}}}, {"quantity": "the threshold at 0 K of dissociative attachment, with the electron on what remains, in eV", "methods_and_checks": ["A threshold is the least energy that an electron has to bring for the parts at rest, with no barrier or resonance calculated, and a negative one means that the step gives out energy. Single points in PySCF, in a triple-zeta basis with diffuse functions (quadruple zeta for CCSD(T)), on ωB97X-D3(BJ) structures, with a shared spin–orbit shift and, unless the value is vertical, zero-point energy. A member may never have been made. Each ion has the lowest form that any start reached. Other isomers weren't searched for, and may lie lower. Thresholds of attachment aren't checked against measurements."], "members": [{"member": "e⁻ + aniline → Ph⁻ + NH2", "ωB97M-V": 3.36, "PBE0-D3(BJ)": 3.48, "r²SCAN-D4": 3.31, "B2GP-PLYP-D3(BJ)": 3.35, "CCSD(T)": 3.28}, {"member": "e⁻ + 4-MeC6H4NH2 → C7H7⁻ (from the SMILES Cc1cc[c]cc1) + NH2", "ωB97M-V": 3.41, "PBE0-D3(BJ)": 3.53, "r²SCAN-D4": 3.34, "B2GP-PLYP-D3(BJ)": 3.4, "CCSD(T)": 3.3}, {"member": "e⁻ + 4-CF3C6H4NH2 → C7H4F3⁻ (from the SMILES FC(F)(F)c1cc[c]cc1) + NH2", "ωB97M-V": 2.96, "PBE0-D3(BJ)": 3.1, "r²SCAN-D4": 2.92, "B2GP-PLYP-D3(BJ)": 2.95}, {"member": "e⁻ + 4-NCC6H4NH2 → C7H4N⁻ (from the SMILES N#Cc1cc[c]cc1) + NH2", "ωB97M-V": 2.77, "PBE0-D3(BJ)": 2.89, "r²SCAN-D4": 2.73, "B2GP-PLYP-D3(BJ)": 2.76, "CCSD(T)": 2.69}, {"member": "e⁻ + 1,4-C6H4(NH2)2 → C6H6N⁻ (from the SMILES Nc1cc[c]cc1) + NH2", "ωB97M-V": 3.43, "PBE0-D3(BJ)": 3.55, "r²SCAN-D4": 3.36, "B2GP-PLYP-D3(BJ)": 3.41, "CCSD(T)": 3.31}, {"member": "e⁻ + 4-MeOC6H4NH2 → C7H7O⁻ (from the SMILES COc1cc[c]cc1) + NH2", "ωB97M-V": 3.35, "PBE0-D3(BJ)": 3.48, "r²SCAN-D4": 3.29, "B2GP-PLYP-D3(BJ)": 3.34, "CCSD(T)": 3.25}, {"member": "e⁻ + 4-FC6H4NH2 → C6H4F⁻ (from the SMILES Fc1cc[c]cc1) + NH2", "ωB97M-V": 3.13, "PBE0-D3(BJ)": 3.26, "r²SCAN-D4": 3.09, "B2GP-PLYP-D3(BJ)": 3.12, "CCSD(T)": 3.05}, {"member": "e⁻ + 4-ClC6H4NH2 → C6H4Cl⁻ (from the SMILES Clc1cc[c]cc1) + NH2", "ωB97M-V": 3.04, "PBE0-D3(BJ)": 3.17, "r²SCAN-D4": 2.99, "B2GP-PLYP-D3(BJ)": 3.04, "CCSD(T)": 2.97}], "agreement": {"margin": 0.05, "all methods": {"on_each_member's_sign": {"agree": 8, "disagree": 0}, "on_each_pair's_order": {"agree": 23, "disagree": 0, "too_close_to_tell": 5}}, "PBE0-D3(BJ) against ωB97M-V": {"on_each_member's_sign": {"agree": 8, "disagree": 0}, "on_each_pair's_order": {"agree": 24, "disagree": 0, "too_close_to_tell": 4}, "mean_difference": 0.126, "mean_absolute_difference_as_percent_of_the_mean_size": 4.0, "mean_absolute_difference_in_changes_between_members_as_percent_of_their_mean_size": 2.9}, "r²SCAN-D4 against ωB97M-V": {"on_each_member's_sign": {"agree": 8, "disagree": 0}, "on_each_pair's_order": {"agree": 23, "disagree": 0, "too_close_to_tell": 5}, "mean_difference": -0.0525, "mean_absolute_difference_as_percent_of_the_mean_size": 1.7, "mean_absolute_difference_in_changes_between_members_as_percent_of_their_mean_size": 5.2}, "B2GP-PLYP-D3(BJ) against ωB97M-V": {"on_each_member's_sign": {"agree": 8, "disagree": 0}, "on_each_pair's_order": {"agree": 25, "disagree": 0, "too_close_to_tell": 3}, "mean_difference": -0.01, "mean_absolute_difference_as_percent_of_the_mean_size": 0.3, "mean_absolute_difference_in_changes_between_members_as_percent_of_their_mean_size": 1.7}, "CCSD(T) against ωB97M-V": {"on_each_member's_sign": {"agree": 7, "disagree": 0}, "on_each_pair's_order": {"agree": 16, "disagree": 0, "too_close_to_tell": 5}, "mean_difference": -0.0914, "mean_absolute_difference_as_percent_of_the_mean_size": 2.8, "mean_absolute_difference_in_changes_between_members_as_percent_of_their_mean_size": 7.8}}}]}